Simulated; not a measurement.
{"formula": "Sr2Pd4InBi3", "space_group": "P-4m2", "property": "electric field gradients and quadrupole couplings", "method": {"name": "r²SCAN+rVV10", "program": "our DFT code", "known_error": "In our tests on 74 crystals, 83 quadrupole couplings of various elements lay typically 10% from the measured ones, and within 25% four times in five, though small ones can be far off."}, "notes": ["The gradients are for atoms at rest. Vzz is the tensor's principal value of largest size. A coupling is the size of eQVzz/h, for the isotope's tabulated quadrupole moment Q (Stone, IAEA, INDC(NDS)-0833, 2021, and for Bi arXiv:2503.19488). A site's number counts its element's sites in the structure's order. The gradients are calculated with harder PAW data than usual, which can change the gradients at elements other than Bi by about a tenth.", "Spin–orbit coupling is left out, which can move the gradients at and beside In and Bi. In our tests it moved some heavy elements' by next to nothing, and Bi's in Bi₂Se₃ by over half."], "caution": "Some of these results are doubtful; see the notes after them.", "structure": {"cell": {"a": 4.704, "c": 11.051}, "sites": [["Sr", "2g", 0, 0.5, 0.2399], ["Pd", "1a", 0, 0, 0], ["Pd", "1b", 0.5, 0.5, 0], ["Pd", "2g", 0, 0.5, 0.628], ["In", "1c", 0.5, 0.5, 0.5], ["Bi", "1d", 0, 0, 0.5], ["Bi", "2g", 0, 0.5, 0.8717]], "relaxed_in": "r²SCAN+rVV10", "starting_structure": "a calculated one from the Alexandria database"}, "values": {"sites": {"Sr": {"Vzz_1e21_V_per_m2": -1.11, "asymmetry": 0.65, "isotope": "87Sr", "quadrupole_coupling_size_MHz": 8.17, "highest_NQR_line_MHz": 1.31}, "Pd1": {"Vzz_1e21_V_per_m2": 1.57, "asymmetry": 0.0, "isotope": "105Pd", "quadrupole_coupling_size_MHz": 25.1, "highest_NQR_line_MHz": 7.52}, "Pd2": {"Vzz_1e21_V_per_m2": 1.61, "asymmetry": 0.0, "isotope": "105Pd", "quadrupole_coupling_size_MHz": 25.7, "highest_NQR_line_MHz": 7.71}, "Pd3": {"Vzz_1e21_V_per_m2": 2.79, "asymmetry": 0.13, "isotope": "105Pd", "quadrupole_coupling_size_MHz": 44.5, "highest_NQR_line_MHz": 13.3}, "In": {"Vzz_1e21_V_per_m2": -6.02, "asymmetry": 0.0, "isotope": "115In", "quadrupole_coupling_size_MHz": 112, "highest_NQR_line_MHz": 18.7}, "Bi1": {"Vzz_1e21_V_per_m2": -25.0, "asymmetry": 0.0, "Vzz_axis": "along c", "isotope": "209Bi", "quadrupole_coupling_size_MHz": 255, "highest_NQR_line_MHz": 42.6}, "Bi2": {"Vzz_1e21_V_per_m2": 9.53, "asymmetry": 0.28, "Vzz_axis": "along c (towards a neighbouring Pd)", "isotope": "209Bi", "quadrupole_coupling_size_MHz": 97.3, "highest_NQR_line_MHz": 16.1}}}, "ground_state": {"method": "r²SCAN+rVV10", "program": "our DFT code", "energy_above_hull_meV_per_atom": 50, "magnetic_order": "none"}, "notes_on_the_results": {"notes": ["At Bi2, a coarser mesh of k-points changes the gradient by 5%.", "By Löwdin's projections, Bi1's p orbital along the axis of Vzz holds 1.22 electrons, and the two across it 1.05 each on average; Bi2's p orbital along the axis of Vzz holds 1.11 electrons, and the two across it 1.18 each on average. These counts move charge from anions to cations, so they compare only between sites with like neighbours, and to about 0.03 electron. In our tests an imbalance of under 0.2 electron followed the gradient poorly.", "The gradient at Pd1, Pd2 and Pd3 is what is left of large parts that cancel. In our repeats of gradients over 0.3 × 10²¹ V/m² that passed our other checks, our DFT code's and VASP's sizes differed by over a quarter at 3 of 36 sites of Pd and 12 of 55 of Pt.", "At Sr, Pd1, Pd2, Pd3 and In, a coarser mesh of k-points may change the gradient by up to a quarter, or by 0.04 × 10²¹ V/m² where it is small."]}, "run_times": {"this_property": ["Our DFT code, r²SCAN+rVV10 single point with electric field gradients, 2 runs (10 atoms, 800 eV cutoff): 53 s (768 k-points) and 89 s (1,620 k-points) on 16 vCPUs (AMD EPYC).", "Our DFT code, r²SCAN+rVV10 single point (10 atoms, 384 k-points): 55 s on 4 vCPUs (AMD EPYC).", "Together these used 42 vCPU-minutes."]}}